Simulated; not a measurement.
{"formula": "PHF4", "space_group": "P2_1/c", "property": "orbital make-up of the electronic states", "method": {"name": "r²SCAN+rVV10, with Löwdin's projections of the states", "program": "our DFT code", "known_error": "In our tests on 61 crystals, our DFT code and VASP agreed within 0.05 eV on a centre and 1 point on a share nine times in ten, but another choice of orbitals often changes a share by 10 to 60% of itself, and typically moves a centre by 0.1 eV, or by 0.3 for an early metal's d and 0.7 for a metal's p."}, "notes": ["Our DFT code projects the states on free atoms' orbitals, made orthogonal by Löwdin's method, and our own script averages over energy, so counts and shares are approximate.", "A shell's centre is the mean energy of the middle 80% of its filled states, over all its element's atoms, and its marks are the means around their 10% and 90% points. Its count includes its share of the bonds, so a formally empty shell has one too.", "What a shell has below the lowest energy that is counted, as in the 2s bands of N, O and F, is left out, so its count can be short.", "Energies are from the valence-band top, and states are counted down to −12 eV. A shell may have gaps between its marks, so its centre is a mean and needn't be a level. Weight in a distant band can pull a mark far out, and the centre too.", "The shares of the highest filled and the lowest empty state are means over any states that are degenerate with them. Those within 0.3 eV can differ, since a flatter band nearby can outweigh that state.", "The rest of the states lies in shells that aren't named, such as most elements' outer s, or in no orbital, as between the atoms.", "The remaining notes are on the crystal's structure and ground state.", "In a crystal of molecules, the gap in r²SCAN+rVV10 was typically 35 to 45% narrower than by G₀W₀ in our tests."], "values": {"filled_shells": {"P 3p": {"electrons_per_atom": 1.2, "centre_eV": -5.5, "lower_mark_eV": -6.2, "upper_mark_eV": -1.9}, "H 1s": {"electrons_per_atom": 1.0, "centre_eV": -2.9, "lower_mark_eV": -7.9, "upper_mark_eV": -0.3}, "F 2p": {"electrons_per_atom": 5.5, "centre_eV": -3.19, "lower_mark_eV": -6.4, "upper_mark_eV": -1.0}}, "shares_within_0.3_eV_of_the_valence_band_top_percent": {"F 2p": 67, "H 1s": 20, "P 3p": 5, "the rest": 8}, "shares_within_0.3_eV_of_the_conduction_band_bottom_percent": {"P 3p": 57, "F 2p": 14, "H 1s": 1, "the rest": 28}, "shares_of_the_highest_filled_state_percent": {"F 2p": 66, "H 1s": 20, "P 3p": 6, "the rest": 8}, "shares_of_the_lowest_empty_state_percent": {"P 3p": 56, "F 2p": 13, "H 1s": 1, "the rest": 29}}, "structure": {"cell": {"a": 4.447, "b": 7.814, "c": 9.224, "beta": 118.21}, "sites": [["P", "4e", 0.1872, 0.2138, 0.1779], ["H", "4e", 0.3373, 0.1082, 0.1104], ["F", "4e", 0.0557, 0.6399, 0.921], ["F", "4e", 0.1312, 0.5824, 0.383], ["F", "4e", 0.2457, 0.1972, 0.3565], ["F", "4e", 0.5113, 0.1584, 0.7405]], "relaxed_in": "r²SCAN+rVV10", "starting_structure": "a calculated one from the Materials Project"}, "ground_state": {"method": "r²SCAN+rVV10", "program": "our DFT code", "energy_above_hull_meV_per_atom": 24, "magnetic_order": "none"}, "run_times": {"this_property": ["Our DFT code, r²SCAN+rVV10 single point with density of states (24 atoms, 72 k-points, 637-point k-mesh for the density of states): 43 s on 16 vCPUs (Intel Xeon)."]}}